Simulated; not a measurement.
{"formula": "NaPtO(SO4)", "space_group": "C2/c", "property": "refractive index and optical absorption", "method": {"name": "r²SCAN by independent particles, moved to HSE06's gap, without excitons, local fields, phonons or spin–orbit coupling", "program": "dft", "known_error": "We have no test on magnets, and in our tests on 54 other crystals with direct gaps over 1.2 eV, it missed the refractive index measured below the gap by 3% on average."}, "notes": ["Spin–orbit coupling, which is left out, may change the gap and this spectrum.", "The onsets share the error of HSE06's gap. We have no test on such magnets, and in our tests on 44 magnetic insulators of 3d metals HSE06 missed the measured gap by 0.7 eV on average.", "The remaining notes are on the crystal's structure and ground state.", "r²SCAN can choose the wrong magnetic order, or give one to a crystal that really has none."], "caution": "Some of these results are doubtful; see the notes after them.", "structure": {"cell": {"a": 7.348, "b": 8.85, "c": 6.609, "beta": 97.51}, "sites": [["Na", "4e", 0, 0.3717, 0.25], ["Pt", "4a", 0, 0, 0], ["S", "4e", 0, 0.7188, 0.25], ["O", "4e", 0, 0.1046, 0.25], ["O", "8f", 0.104, 0.3722, 0.9074], ["O", "8f", 0.1313, 0.1768, 0.6545]], "relaxed_in": "r²SCAN", "starting_structure": "a calculated one from the Alexandria database"}, "values": {"refractive_index_at_long_wavelengths": 2.78, "electronic_permittivity": 9.74, "refractive_index_at_589_nm": 1.37, "refractive_index_at_589_nm_by_polarisation": {"along c": 0.48, "perpendicular to the bc plane": 1.7, "along b": 1.91}, "birefringence_at_long_wavelengths": 3.111, "birefringence_at_589_nm": 1.426, "abbe_number": null, "onset_of_direct_absorption_at_1_per_μm_eV": 1.49, "onset_above_band_gap_eV": 0.0, "onset_of_direct_absorption_at_10_per_μm_eV": 1.49, "direct_absorption_at_589_nm_per_μm": null, "efficiency_of_an_ideal_solar_cell_0.5_μm_thick_by_direct_absorption_percent": 32.2}, "ground_state": {"method": "r²SCAN", "program": "dft", "energy_above_hull_meV_per_atom": 73, "magnetic_order": "antiferromagnetic"}, "notes_on_the_results": {"notes": ["Every transition is moved up by 1.11 eV, which makes the least direct gap 1.49 eV, as in HSE06. That is also its band gap.", "The transition across r²SCAN's least direct gap is weak: its Kane energy 2|p|²/m is 0.41 eV, as a mean over polarisations. Several states lie at each end, and the Kane energy is summed over those at one end. The first transition at that point whose mean Kane energy is 1 eV or more lies 0.05 eV higher. But absorption is strong just above that gap, so the transition across the least direct gap doesn't describe the edge.", "Some polarisation reaches 1 per μm at 1.49 eV, and at 4.43 eV all of them do, a spread of 2.94 eV. The first polarisation lies along c and the last perpendicular to the bc plane, 88° apart.", "Up to 8 eV, the mean ε₂, smoothed by 0.1 eV, has 6 peaks, of which the lowest in energy and the most prominent are 48 at 1.6 eV, 3.6 at 4.5 eV, 2.0 at 6.4 eV and 2.3 at 7.8 eV.", "Light of 589 nm lies above the direct gap, so the index there is the real part of a complex one, which we haven't tested and which can change fast with the wavelength. The mean index doesn't rise from 656 nm to 486, where it is 1.54 and 1.26, so it has no Abbe number.", "The mean indices, the absorption, its onsets and the efficiency are from n and k averaged over the three principal polarisations, whose permittivities are the eigenvalues of the complex tensor. The electronic permittivity is the mean of those eigenvalues in the static limit, and so needn't be the mean index squared. At 589 nm the three polarisations have indices of 0.48, 1.70 and 1.91, and coefficients 4πk/λ of 103, 0.13 and 0.79 per μm. The onsets that are given for single polarisations are for linear ones, which needn't be these. Where the polarisations differ much, a real film or powder can be far from their mean, depending on its grains' size and orientation. For the first polarisation, ε₁ is negative, and a flat face would reflect 92% of the light, so the coefficient says how fast light dies away inside the crystal, and not how much of a beam is absorbed. No mean absorption is given at that wavelength, since at least one polarisation both absorbs and has a negative ε₁, with a reflectance of over 90%, so its coefficient is no fair measure of its absorption. Strong transitions at lower photon energies push at least one polarisation's ε₁ near or below zero there. Local fields and those transitions' lifetimes would move and weaken that resonance, so the values at this wavelength are only rough.", "Sunlight (AM1.5G) offers 29.4 mA/cm² above the band gap of 1.49 eV, of which a film 500 nm thick on a mirror, with no reflection at its front, absorbs 29.4. With only the radiative loss of a perfect absorber with that gap, a film's efficiency would be 32.2%. That is as uncertain as the absorption near the edge.", "Part of the solar current comes from photon energies at which a polarisation has a negative ε₁, and a flat face would reflect over 90% of its light. Leaving those k out would lower the efficiency from 32.2 to 18.7%.", "The shift exceeds the gap that it corrects, so the strength of the absorption near the edge is uncertain. Where that absorption is strong, the index is uncertain too, even at long wavelengths. In a magnet one shift for all transitions is crude, and those within an ion's own shell, which colour many such crystals, are missing. If p, d or f levels of Pt form a band edge, spin–orbit coupling mixes them, which can brighten a weak or forbidden transition, though not one that parity forbids, and can shrink the spread between polarisations.", "HSE06 can hold up moments and open a false gap in a compound of a 4d or 5d metal that is really a metal, as many ruthenates and molybdates are.", "The remaining notes are on the crystal's structure and ground state.", "In r²SCAN, a gap as narrow as this crystal's is often half the real one, or less."]}, "run_times": {"this_property": ["HSE06 single point with band energies (32 atoms, 20 k-points, bands at 8 k-points, spin-polarised): 2.0 min on 16 vCPUs (Intel Xeon).", "r²SCAN single point with independent-particle optics (32 atoms, 216 k-points, 108-point k-mesh for the optics, 239 bands, k·p interpolation between the k-points, spin-polarised): 3.2 min on 16 vCPUs (Intel Xeon).", "r²SCAN single point with independent-particle optics (32 atoms, 216 k-points, 1 k-point for the optics, 57 empty bands, spin-polarised): 68 s on 16 vCPUs (Intel Xeon).", "Together these used 1.7 vCPU-hours."]}}